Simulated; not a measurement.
{"formula": "CuP2O6", "space_group": "C2/c", "property": "effective masses", "method": {"name": "r²SCAN without spin–orbit coupling or phonons, as the bare bands' conductivity masses, averaged over each edge's carriers at 300 K", "program": "The DFT code and BoltzTraP2 26.3.1"}, "notes": ["A carrier's mass is the harmonic mean over directions.", "The distance to the next band is the least at one k-point, among the states within 0.1 eV of the edge.", "The moments are held in their order, which a real crystal may have lost at 300 K. Another order, even of nearly the same energy, can halve or double a heavy mass.", "Values are capped at 50 mₑ. A heavier mass is only rough, and the interpolation's noise can make it far too light.", "Coordinates of k are in the reciprocal axes of the conventional cell.", "The remaining notes are on the crystal's structure and ground state.", "A crystal with this formula and space group has been made, but this one began from another, predicted structure, and needn't have the same arrangement of atoms.", "r²SCAN can choose the wrong magnetic order, or give one to a crystal that really has none."], "caution": "Some of these results are doubtful; see the notes after them.", "values": {"electron_mass_mₑ": "over 50", "electron_masses_by_direction_mₑ": {"along b": "over 50", "at 7° from the normal to the bc plane": "over 50", "at 7° from c": "over 50"}, "electron_density_of_states_mass_mₑ": 27, "effective_density_of_conduction_states_at_300_K_per_cm3": 3.5e+21, "conduction_bottom_at": "zone-boundary point k = (0, 1, 0)", "distance_to_the_next_conduction_band_of_its_spin_eV": 3.05, "hole_mass_mₑ": 11, "hole_masses_by_direction_mₑ": {"at 2° from the normal to the bc plane": 4.7, "along b": 26, "at 2° from c": "over 50"}, "hole_density_of_states_mass_mₑ": 15, "effective_density_of_valence_states_at_300_K_per_cm3": 1.5e+21, "valence_top_at": "zone-boundary point k = (0, 0, 0.5)", "distance_to_the_next_valence_band_of_its_spin_eV": 0.09}, "structure": {"cell": {"a": 10.481, "b": 11.405, "c": 4.65, "beta": 111.29}, "sites": [["Cu", "4e", 0, 0.2095, 0.25], ["P", "8f", 0.2125, 0.4227, 0.5055], ["O", "8f", 0.1232, 0.3217, 0.5106], ["O", "8f", 0.1364, 0.0899, 0.3457], ["O", "8f", 0.1679, 0.4655, 0.1567]], "relaxed_in": "r²SCAN", "starting_structure": "a calculated one from the Alexandria database"}, "ground_state": {"method": "r²SCAN", "program": "dft", "energy_above_hull_meV_per_atom": 31, "magnetic_order": "antiferromagnetic", "kind_of_order_is_decided_in_this_method": false}, "notes_on_the_results": {"notes": ["Electrons, whose edge lies at the zone-boundary point k = (0, 1, 0): 85 mₑ along b, 86 at 7° from the normal to the bc plane and 180 at 7° from c, with a harmonic mean of 100. Their density-of-states mass, with all bands and valleys, is 26.7 mₑ. At the edge's own wavevector, the next band of its spin lies 4.52 eV higher. Among the states within 0.1 eV of the edge, that vertical distance falls to about 3.05 eV.", "Holes, whose edge lies at the zone-boundary point k = (0, 0, 0.5): 4.65 mₑ at 2° from the normal to the bc plane, 25.6 along b and 94 at 2° from c, with a harmonic mean of 11.3. Their density-of-states mass, with all bands and valleys, is 15.0 mₑ. At the edge's own wavevector, the next band of its spin lies 0.22 eV lower. Among the states within 0.1 eV of the edge, that vertical distance falls to about 0.09 eV.", "The gap of these bands, 2.18 eV, is well under HSE06's, 4.74, but HSE06 can overstate the gaps of such compounds, so either may be the nearer.", "The remaining notes are on the crystal's structure and ground state.", "The crystal lies 31 meV per atom above another structure of this formula, a measured one (COD 1007060) in space group C2/c too but with its atoms arranged differently.", "The magnetic order is undecided, since the lowest states are too close to rank with confidence.", "The gap depends on the order: in r²SCAN and on the same k-points, another state, with a net moment of 1.0 μB per formula unit, has a gap that is 0.08 eV narrower.", "Without a U, the gap in r²SCAN of a compound with moments on an open d shell can be several times too narrow."], "on_the_method": {"known_error": "We have no test on magnets or on bands as narrow as its electrons' and holes', whose masses depend strongly on the functional, and whose real carriers often hop as small polarons."}}, "run_times": {"this_property": ["r²SCAN single point with band energies, 5 runs (18 atoms, 144 k-points, spin-polarised): from 19 s (bands at 1 k-point) to 87 s (bands at 320 k-points) on 16 vCPUs (AMD EPYC), summing to 4.8 min.", "BoltzTraP2, band interpolation and Boltzmann transport (18 atoms, 12 bands, 328 irreducible k-points): 5 s on 4 vCPUs (AMD EPYC).", "Together these used 77 vCPU-minutes."]}}